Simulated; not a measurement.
{"material": "Ir5Sn7", "space_group": "I4mm (107)", "method": "Plane-wave PAW DFT in our DFT code, on a perfect, fully ordered crystal, which may really be disordered, or stable only at another pressure or temperature. The main method, r²SCAN, relaxed it at 0 K within its space group, and searched its primitive cell for a lower electronic or magnetic state. Its Fermi surface is in r²SCAN, PBEsol, LAK (the meta-GGA of Lebeda, Aschebrock and Kümmel), HSE06 and r²SCAN with spin–orbit coupling, all from that structure and any moments, with no further search. Spin–orbit coupling is left out unless it's named. The interpolated bands were cut into sheets at a row of energies, for a thermal mean at 295 K, and Chambers's formula was summed over the electrons' semiclassical orbits on them, without magnetic breakdown. Except in any section on phonons, the scattering isn't calculated. Every state is assumed to have either the same mean free path λ or the same relaxation time, whose size then cancels from the weak-field Hall coefficient. In r²SCAN with spin–orbit coupling the sheets are the program's coarser ones, since the run with the usual ones failed. The Hall tensors for assumed scattering in r²SCAN with spin–orbit coupling, at 295 K, and any bands' parts of them, come instead from further runs, in which our own code summed the weak-field limit of Chambers's formula over the sheets' triangles, with no orbits. Those sheets were cut at the usual accuracy, though in r²SCAN with spin–orbit coupling without the program's optional refinement.", "definitions": "The Hall tensor R is that of E = (R B) × J, and is negative for electrons. Its mean is a third of its trace. The Hall density is 1/|eR|, from that mean, and counts the carriers only for a single round pocket. ρλ is the resistivity times an equal path, and its mean is that of the mean conductivity. The Hall mobility is the size of the mean R over the mean resistivity, so in an anisotropic metal it mixes directions. It's left out where the anisotropy is extreme, or puts it above the mobility for every choice of axes. The ballistic conductance is per area of the named plane. x lies along a, y in the plane of a and b, and z at right angles to both.", "tests": "Our tests, as shares of a Hall tensor's largest component (or of 0.5e-10 m³/C, if that is more), for assumed scattering: in the main method, finer meshes and sheets moved about 4,000 metals' tensors at 0 K by a median 0.3%, about one in 100 by over 10%, and the worst by 56%. Our own sum over the triangles stands in for the orbits where the usual sheets failed, where ρλ differs over tenfold between directions, or where the tensors at 0 and 295 K lie very far apart. In PBEsol, VASP with BoltzTraP2 repeated 131 cells of up to 8 atoms within a median 2.5% for equal paths and 5% for equal times, though a tenth were over about 20% off, and the worst 73%. The finer settings moved the mean transverse magnetoresistance at 100 T nm by a median 0.3% of itself and up to 20%, where it's over 0.001%. HSE06's k-mesh is twice as coarse as the others', and neither it nor the phonons' meshes were tested.", "lab_check": "Our Hall coefficients missed their lab check, which was fixed beforehand for equal paths. In 15 nonmagnetic compounds at room temperature, two of them silicides and none an aluminide, the main method's differed from the measured ones by a median 59%, with one sign wrong, and 5 of 14 elements' signs were wrong too. For equal times the compounds' differed by 57%, with no sign wrong. With the phonons' own scattering they differed by 39%, with no sign wrong, in the 14 that gave a value. Most of the measurements are of films or were read off figures, and three doubtful ones were left out. Other studies of three of our worst misses, which we looked for only afterwards, differ from those used by up to tenfold and lie nearer to ours, so these figures may overstate our errors up to twofold.", "series": ["The Ir–Sn system: Hall coefficients"], "doubts": ["Some of these results are doubtful; see the notes after them."], "with_the_phonons'_scattering": "Its phonons weren't calculated, so its stability is unchecked too.", "Hall_coefficient_at_295_K_for_assumed_scattering_1e-10_m3_C": {"r²SCAN": {"equal_mean_free_paths": {"field along a": 11.3, "field along c": 9.82, "mean": 10.8}, "equal_relaxation_times": {"field along a": 9.84, "field along c": 10.7, "mean": 10.1}}, "PBEsol": {"equal_mean_free_paths": {"field along a": 11.1, "field along c": 9.52, "mean": 10.6}, "equal_relaxation_times": {"field along a": 8.93, "field along c": 10.5, "mean": 9.47}}, "LAK": {"equal_mean_free_paths": {"field along a": 15.1, "field along c": 12.2, "mean": 14.1}, "equal_relaxation_times": {"field along a": 14.3, "field along c": 12.6, "mean": 13.8}}, "HSE06": {"equal_mean_free_paths": {"field along a": 12.9, "field along c": 11.7, "mean": 12.5}, "equal_relaxation_times": {"field along a": 13.6, "field along c": 12.9, "mean": 13.4}}, "r²SCAN with spin–orbit coupling": {"equal_mean_free_paths": {"field along a": 12.7, "field along c": 11.0, "mean": 12.2}, "equal_relaxation_times": {"field along a": 11.3, "field along c": 10.4, "mean": 11.0}}}, "its_mean_for_equal_paths": {"sign": "All 5 methods with a value have it positive, though they share that assumption.", "range_across_methods_1e-10_m3_C": 3.5, "as_percent_of_their_mean_size": 29.0}, "from_that_mean": {"r²SCAN": {"sign": "as of holes", "Hall_density_1e22_per_cm3": 0.578, "Hall_density_per_atom": 0.115, "Hall_mobility_for_each_nm_of_path_cm2_V_s": 3.75}, "PBEsol": {"sign": "as of holes", "Hall_density_1e22_per_cm3": 0.591, "Hall_density_per_atom": 0.118, "Hall_mobility_for_each_nm_of_path_cm2_V_s": 4.0}, "LAK": {"sign": "as of holes", "Hall_density_1e22_per_cm3": 0.442, "Hall_density_per_atom": 0.0882, "Hall_mobility_for_each_nm_of_path_cm2_V_s": 4.22}, "HSE06": {"sign": "as of holes", "Hall_density_1e22_per_cm3": 0.498, "Hall_density_per_atom": 0.0993, "Hall_mobility_for_each_nm_of_path_cm2_V_s": 3.78}, "r²SCAN with spin–orbit coupling": {"sign": "as of holes", "Hall_density_1e22_per_cm3": 0.513, "Hall_density_per_atom": 0.102, "Hall_mobility_for_each_nm_of_path_cm2_V_s": 4.19}}, "by_band_in_r²SCAN_for_equal_paths": {"about": "The bands near the Fermi level, upwards in energy, but for those with next to no part. Two that a screw axis sticks together on a face of the zone count as one.", "bands": [{"percent_of_the_conductivity": 0.1, "part_of_the_mean_Hall_coefficient_1e-10_m3_C": 0.098}, {"percent_of_the_conductivity": 37.7, "part_of_the_mean_Hall_coefficient_1e-10_m3_C": 3.82}, {"percent_of_the_conductivity": 62.2, "part_of_the_mean_Hall_coefficient_1e-10_m3_C": 6.88}]}, "magnetoresistance": {"about": "The rise of the resistivity in a field, in % and to no finer than 0.001, for equal paths. It depends only on the field times the path. A mean is over fields and currents along x, y and z. These values have no lab check.", "transverse_mean": {"r²SCAN": {"100 T nm": 1.3, "1000 T nm": 27.0}, "PBEsol": {"100 T nm": 2.1, "1000 T nm": 37.0}, "LAK": {"100 T nm": 0.72, "1000 T nm": 14.0}, "HSE06": {"100 T nm": 0.73, "1000 T nm": 15.0}, "r²SCAN with spin–orbit coupling": {"100 T nm": 1.5, "1000 T nm": 29.0}}, "longitudinal_mean": {"r²SCAN": {"100 T nm": 0.68, "1000 T nm": 14.0}, "PBEsol": {"100 T nm": 1.1, "1000 T nm": 21.0}, "LAK": {"100 T nm": 0.37, "1000 T nm": 9.5}, "HSE06": {"100 T nm": 0.35, "1000 T nm": 8.5}, "r²SCAN with spin–orbit coupling": {"100 T nm": 0.92, "1000 T nm": 17.0}}, "in_r²SCAN_at_100_T_nm": {"field along x": {"current along x": 0.72, "current along y": 1.1, "current along z": 1.1}, "field along y": {"current along x": 1.2, "current along y": 0.72, "current along z": 1.1}, "field along z": {"current along x": 1.6, "current along y": 1.6, "current along z": 0.6}}}, "Fermi_surface": {"r²SCAN": {"rho_lambda_1e-16_ohm_m2": {"along a": 25.4, "along c": 39.4, "mean": 28.8}, "mean_speed_1e5_m_s": 4.25, "ballistic_conductance_1e15_S_m2": {"(001)": 0.207, "(100)": 0.276, "(110)": 0.28, "(101)": 0.242, "(111)": 0.254}}, "PBEsol": {"rho_lambda_1e-16_ohm_m2": {"along a": 25.1, "along c": 29.4, "mean": 26.4}, "mean_speed_1e5_m_s": 3.58, "ballistic_conductance_1e15_S_m2": {"(001)": 0.255, "(100)": 0.284, "(110)": 0.292, "(101)": 0.277, "(111)": 0.284}}, "LAK": {"rho_lambda_1e-16_ohm_m2": {"along a": 27.9, "along c": 55.4, "mean": 33.4}, "mean_speed_1e5_m_s": 4.87, "ballistic_conductance_1e15_S_m2": {"(001)": 0.159, "(100)": 0.249, "(110)": 0.248, "(101)": 0.201, "(111)": 0.216}}, "HSE06": {"rho_lambda_1e-16_ohm_m2": {"along a": 27.6, "along c": 55.1, "mean": 33.2}, "mean_speed_1e5_m_s": 5.55, "ballistic_conductance_1e15_S_m2": {"(001)": 0.161, "(100)": 0.25, "(110)": 0.252, "(101)": 0.203, "(111)": 0.218}}, "r²SCAN with spin–orbit coupling": {"rho_lambda_1e-16_ohm_m2": {"along a": 26.0, "along c": 38.1, "mean": 29.0}, "mean_speed_1e5_m_s": 3.65, "ballistic_conductance_1e15_S_m2": {"(001)": 0.209, "(100)": 0.271, "(110)": 0.278, "(101)": 0.242, "(111)": 0.255}}}, "at_0_K": {"Hall_coefficient_1e-10_m3_C": {"r²SCAN": {"equal_mean_free_paths": {"field along a": 14.0, "field along c": 11.0, "mean": 13.0}, "equal_relaxation_times": {"field along a": 9.45, "field along c": 10.3, "mean": 9.72}}}, "largest_change_of_a_component_with_finer_meshes_and_sheets_in_r²SCAN": {"equal_mean_free_paths": {"1e-10_m3_C": 0.019, "percent_of_the_largest_component": 0.1}, "equal_relaxation_times": {"1e-10_m3_C": 0.016, "percent_of_the_largest_component": 0.2}}}, "copper_calculated_likewise": {"Hall_coefficient_at_295_K_1e-10_m3_C": {"with_the_phonons'_scattering": {"r²SCAN": -0.399, "PBEsol": -0.389, "RPBE": -0.477}, "equal_mean_free_paths": {"r²SCAN": -0.357, "PBEsol": -0.358, "LAK": -0.35, "HSE06": -0.375}, "equal_relaxation_times": {"r²SCAN": -0.452, "PBEsol": -0.453, "LAK": -0.444, "HSE06": -0.472}}, "transverse_magnetoresistance_at_100_T_nm_percent": {"r²SCAN": 0.027, "PBEsol": 0.027, "LAK": 0.027, "HSE06": 0.028}}, "structure_in_r²SCAN": {"conventional_cell": {"lengths_A": [8.58, 8.58, 6.5007], "angles_deg": [90.0, 90.0, 90.0]}, "primitive_vectors_A": [[-4.29, 4.29, 3.2504], [4.29, -4.29, 3.2504], [4.29, 4.29, -3.2504]], "fractional_sites": [["Ir", 0.0, 0.0, 0.0], ["Ir", 0.3245, 0.5691, 0.2447], ["Ir", 0.3245, 0.0798, 0.7553], ["Ir", 0.5691, 0.3245, 0.2447], ["Ir", 0.0798, 0.3245, 0.7553], ["Sn", 0.5998, 0.5998, 0.0], ["Sn", 0.585, 0.085, 0.5], ["Sn", 0.085, 0.585, 0.5], ["Sn", 0.2084, 0.2084, 0.4297], ["Sn", 0.7786, 0.7786, 0.5703], ["Sn", 0.2084, 0.7786, 0.0], ["Sn", 0.7786, 0.2084, 0.0]]}, "notes_on_the_results": {"doubts": ["In HSE06 the program warned of a possible lower state, with a gap or unpaired spins, though true metals can get that warning too. None was searched for."]}, "run_times": ["relaxation of the crystal in our DFT code, with no result as it ran out of memory: 962 s on 32 vCPUs (Intel Xeon).", "r²SCAN relaxation of the crystal, with a search for lower electronic states, in our DFT code (12 atoms): 91 s on one H100.", "r²SCAN Fermi sheets at 295 K, with their orbits in a magnetic field, in our DFT code (12 atoms): 160 s on 16 vCPUs (AMD EPYC).", "r²SCAN Fermi sheets at 0 K, with their orbits in a magnetic field, in our DFT code, 2 runs (12 atoms): 69 to 170 s each on 16 vCPUs (Intel Xeon).", "PBEsol Fermi sheets at 295 K, with their orbits in a magnetic field, in our DFT code (12 atoms): 121 s on 16 vCPUs (AMD EPYC).", "LAK Fermi sheets at 295 K, with their orbits in a magnetic field, in our DFT code (12 atoms): 135 s on 16 vCPUs (AMD EPYC 9755).", "HSE06 Fermi sheets at 295 K, with their orbits in a magnetic field, in our DFT code (12 atoms): 478 s on 16 vCPUs (AMD EPYC 9755).", "r²SCAN with spin–orbit coupling Fermi sheets at 295 K, with their orbits in a magnetic field, in our DFT code, in which at least one calculation stopped for want of memory: 340 s on 16 vCPUs (AMD EPYC).", "r²SCAN with spin–orbit coupling Fermi sheets at 295 K, with their orbits in a magnetic field, in our DFT code (12 atoms): 179 s on 16 vCPUs (Intel Xeon).", "r²SCAN with spin–orbit coupling Fermi sheets at 295 K, for the sum over their triangles, in our DFT code (12 atoms): 200 s on 16 vCPUs (AMD EPYC)."]}